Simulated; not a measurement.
{"series": "on α-cristobalite SiO₂(101) with 4.9 single silanols per nm²: first MMe₃ binds at O–H and loses Me as CH₄; and in this step H₂O₂ replaces the grafted group's Me with OOH, releasing CH₄", "what_changes": "the central atom M", "about": "These values are gathered from the members' own records, and the series may have further members that aren't given here. A pair of members is compared in the methods that have both. The methods disagree on it if two put it in opposite orders, each by more than any stated margin, and it's otherwise too close to tell if one is within that margin. Signs are counted likewise. A percentage is null where the mean size is within the margin. Agreement between methods doesn't show that they're right.", "quantities": [{"quantity": "the barrier from the lowest earlier minimum on the surface to the saddle, in eV", "methods_and_checks": [{"for": ["Al", "Ga"], "about": "Plane-wave PAW DFT on slabs in VASP 6.6.1, with no zero-point terms. A learned potential proposed the structures, r²SCAN+rVV10 converged them, and any other method is a single point on those. This sort of step missed our check against measurements. Against 4 measured apparent activation energies, of silanes with silica's OH and of water with Al–CH₃, with zero-point terms added, r²SCAN+rVV10 was off by 0.27 eV on average (31% of their mean size), and too low in 2. On the same structures the error was 0.26 eV (30%) in HSE06-D3(BJ), 0.28 eV (33%) in rev-vdW-DF2, 0.48 eV (56%) in RPBE. Of 5 differences over 0.3 eV between those cases, r²SCAN+rVV10 had the right sign in 3, and was off by 0.45 eV (55%) on average. One reference was measured in supercritical CO₂, and one is our slope through two measured rates. No barrier of a metal precursor, or on a nitride, was checked. As a rough test of energies, one molecule's ligand exchanges in r²SCAN+rVV10 released this share of a whole cycle's measured heat, which includes the film's condensation: 72% for Al₂O₃. These checks, and any counts of repeated searches, are from calculations in our DFT code, another code. On our DFT code's structures for 81 cases, VASP's barriers and energies differed from that code's by a mean 0.016 eV in r²SCAN+rVV10 (1.4% of their mean size), by 0.009 eV or less in HSE06-D3(BJ) and RPBE (under 1%), and by 0.031 eV in rev-vdW-DF2 (3%). In the 38 quickest of 64 cases that were repeated whole, r²SCAN+rVV10's values differed by a median 0.013 eV (1%). But three of those searches ended with another path or site, and had values up to fourfold, or 1.5 eV, apart. RPBE has no dispersion term, so can put a state that dispersion binds, as it does a large adsorbed molecule, far too high. The methods' agreement is therefore also counted without it. A value “on a cluster” is a hybrid's on the slab, corrected to the named method on a cluster that is cut from it, and so isn't independent of that hybrid's."}, {"for": ["In"], "about": "Plane-wave PAW DFT on slabs in VASP 6.6.1, with no zero-point terms. A learned potential proposed the structures, r²SCAN+rVV10 converged them, and any other method is a single point on those. This sort of step missed our check against measurements. Against 4 measured apparent activation energies, of silanes with silica's OH and of water with Al–CH₃, with zero-point terms added, r²SCAN+rVV10 was off by 0.27 eV on average (31% of their mean size), and too low in 2. On the same structures the error was 0.26 eV (30%) in HSE06-D3(BJ), 0.28 eV (33%) in rev-vdW-DF2, 0.48 eV (56%) in RPBE. Of 5 differences over 0.3 eV between those cases, r²SCAN+rVV10 had the right sign in 3, and was off by 0.45 eV (55%) on average. One reference was measured in supercritical CO₂, and one is our slope through two measured rates. No barrier of a metal precursor, or on a nitride, was checked. As a rough test of energies, one molecule's ligand exchanges in r²SCAN+rVV10 released this share of a whole cycle's measured heat, which includes the film's condensation: 72% for Al₂O₃. These checks, and any counts of repeated searches, are from calculations in our DFT code, another code. On our DFT code's structures for 81 cases, VASP's barriers and energies differed from that code's by a mean 0.016 eV in r²SCAN+rVV10 (1.4% of their mean size), by 0.009 eV or less in HSE06-D3(BJ) and RPBE (under 1%), and by 0.031 eV in rev-vdW-DF2 (3%). In the 38 quickest of 64 cases that were repeated whole, r²SCAN+rVV10's values differed by a median 0.013 eV (1%). But three of those searches ended with another path or site, and had values up to fourfold, or 1.5 eV, apart. RPBE has no dispersion term, so can put a state that dispersion binds, as it does a large adsorbed molecule, far too high. The methods' agreement is therefore also counted without it."}], "members": [{"member": "Al", "note": "Its own record lists a doubt.", "r²SCAN+rVV10": 0.76, "CCSD(T) on a cluster": 1.06, "HSE06-D3(BJ)": 0.86, "rev-vdW-DF2": 0.71, "RPBE": 0.77, "ωB97M-V on a cluster": 1.01}, {"member": "Ga", "note": "Its own record lists a doubt.", "r²SCAN+rVV10": 1.05, "CCSD(T) on a cluster": 1.42, "HSE06-D3(BJ)": 1.21, "rev-vdW-DF2": 1.06, "RPBE": 1.32, "ωB97M-V on a cluster": 1.35}, {"member": "In", "r²SCAN+rVV10": 0.86, "HSE06-D3(BJ)": 0.99, "rev-vdW-DF2": 0.84, "RPBE": 0.97}], "agreement": {"margin": 0.03, "all methods but CCSD(T) on a cluster and RPBE and ωB97M-V on a cluster": {"on_each_member's_sign": {"agree": 3, "disagree": 0}, "on_each_pair's_order": {"agree": 3, "disagree": 0}}, "all methods": {"on_each_member's_sign": {"agree": 3, "disagree": 0}, "on_each_pair's_order": {"agree": 3, "disagree": 0}}, "HSE06-D3(BJ) against r²SCAN+rVV10": {"on_each_member's_sign": {"agree": 3, "disagree": 0}, "on_each_pair's_order": {"agree": 3, "disagree": 0}, "mean_difference": 0.13, "mean_absolute_difference_as_percent_of_the_mean_size": 14.6, "mean_absolute_difference_in_changes_between_members_as_percent_of_their_mean_size": 20.7}, "rev-vdW-DF2 against r²SCAN+rVV10": {"on_each_member's_sign": {"agree": 3, "disagree": 0}, "on_each_pair's_order": {"agree": 3, "disagree": 0}, "mean_difference": -0.02, "mean_absolute_difference_as_percent_of_the_mean_size": 3.0, "mean_absolute_difference_in_changes_between_members_as_percent_of_their_mean_size": 20.7}, "RPBE against r²SCAN+rVV10": {"on_each_member's_sign": {"agree": 3, "disagree": 0}, "on_each_pair's_order": {"agree": 3, "disagree": 0}, "mean_difference": 0.13, "mean_absolute_difference_as_percent_of_the_mean_size": 14.6, "mean_absolute_difference_in_changes_between_members_as_percent_of_their_mean_size": 89.7}, "CCSD(T) on a cluster against r²SCAN+rVV10": {"on_each_member's_sign": {"agree": 2, "disagree": 0}, "on_each_pair's_order": {"agree": 1, "disagree": 0}, "mean_difference": 0.335, "mean_absolute_difference_as_percent_of_the_mean_size": 37.0, "mean_absolute_difference_in_changes_between_members_as_percent_of_their_mean_size": 24.1}, "ωB97M-V on a cluster against r²SCAN+rVV10": {"on_each_member's_sign": {"agree": 2, "disagree": 0}, "on_each_pair's_order": {"agree": 1, "disagree": 0}, "mean_difference": 0.275, "mean_absolute_difference_as_percent_of_the_mean_size": 30.4, "mean_absolute_difference_in_changes_between_members_as_percent_of_their_mean_size": 17.2}}}, {"quantity": "the largest rise on the whole way from the reactants to the products, any desorption included, in eV", "methods_and_checks": [{"for": ["Al", "Ga"], "about": "Plane-wave PAW DFT on slabs in VASP 6.6.1, with no zero-point terms. A learned potential proposed the structures, r²SCAN+rVV10 converged them, and any other method is a single point on those. This sort of step missed our check against measurements. Against 4 measured apparent activation energies, of silanes with silica's OH and of water with Al–CH₃, with zero-point terms added, r²SCAN+rVV10 was off by 0.27 eV on average (31% of their mean size), and too low in 2. On the same structures the error was 0.26 eV (30%) in HSE06-D3(BJ), 0.28 eV (33%) in rev-vdW-DF2, 0.48 eV (56%) in RPBE. Of 5 differences over 0.3 eV between those cases, r²SCAN+rVV10 had the right sign in 3, and was off by 0.45 eV (55%) on average. One reference was measured in supercritical CO₂, and one is our slope through two measured rates. No barrier of a metal precursor, or on a nitride, was checked. As a rough test of energies, one molecule's ligand exchanges in r²SCAN+rVV10 released this share of a whole cycle's measured heat, which includes the film's condensation: 72% for Al₂O₃. These checks, and any counts of repeated searches, are from calculations in our DFT code, another code. On our DFT code's structures for 81 cases, VASP's barriers and energies differed from that code's by a mean 0.016 eV in r²SCAN+rVV10 (1.4% of their mean size), by 0.009 eV or less in HSE06-D3(BJ) and RPBE (under 1%), and by 0.031 eV in rev-vdW-DF2 (3%). In the 38 quickest of 64 cases that were repeated whole, r²SCAN+rVV10's values differed by a median 0.013 eV (1%). But three of those searches ended with another path or site, and had values up to fourfold, or 1.5 eV, apart. RPBE has no dispersion term, so can put a state that dispersion binds, as it does a large adsorbed molecule, far too high. The methods' agreement is therefore also counted without it. A value “on a cluster” is a hybrid's on the slab, corrected to the named method on a cluster that is cut from it, and so isn't independent of that hybrid's."}, {"for": ["In"], "about": "Plane-wave PAW DFT on slabs in VASP 6.6.1, with no zero-point terms. A learned potential proposed the structures, r²SCAN+rVV10 converged them, and any other method is a single point on those. This sort of step missed our check against measurements. Against 4 measured apparent activation energies, of silanes with silica's OH and of water with Al–CH₃, with zero-point terms added, r²SCAN+rVV10 was off by 0.27 eV on average (31% of their mean size), and too low in 2. On the same structures the error was 0.26 eV (30%) in HSE06-D3(BJ), 0.28 eV (33%) in rev-vdW-DF2, 0.48 eV (56%) in RPBE. Of 5 differences over 0.3 eV between those cases, r²SCAN+rVV10 had the right sign in 3, and was off by 0.45 eV (55%) on average. One reference was measured in supercritical CO₂, and one is our slope through two measured rates. No barrier of a metal precursor, or on a nitride, was checked. As a rough test of energies, one molecule's ligand exchanges in r²SCAN+rVV10 released this share of a whole cycle's measured heat, which includes the film's condensation: 72% for Al₂O₃. These checks, and any counts of repeated searches, are from calculations in our DFT code, another code. On our DFT code's structures for 81 cases, VASP's barriers and energies differed from that code's by a mean 0.016 eV in r²SCAN+rVV10 (1.4% of their mean size), by 0.009 eV or less in HSE06-D3(BJ) and RPBE (under 1%), and by 0.031 eV in rev-vdW-DF2 (3%). In the 38 quickest of 64 cases that were repeated whole, r²SCAN+rVV10's values differed by a median 0.013 eV (1%). But three of those searches ended with another path or site, and had values up to fourfold, or 1.5 eV, apart. RPBE has no dispersion term, so can put a state that dispersion binds, as it does a large adsorbed molecule, far too high. The methods' agreement is therefore also counted without it."}], "members": [{"member": "Al", "note": "Its own record lists a doubt.", "r²SCAN+rVV10": 0.76, "CCSD(T) on a cluster": 1.06, "HSE06-D3(BJ)": 0.86, "rev-vdW-DF2": 0.71, "RPBE": 0.77, "ωB97M-V on a cluster": 1.01}, {"member": "Ga", "note": "Its own record lists a doubt.", "r²SCAN+rVV10": 1.05, "CCSD(T) on a cluster": 1.42, "HSE06-D3(BJ)": 1.21, "rev-vdW-DF2": 1.06, "RPBE": 1.32, "ωB97M-V on a cluster": 1.35}, {"member": "In", "r²SCAN+rVV10": 0.86, "HSE06-D3(BJ)": 0.99, "rev-vdW-DF2": 0.84, "RPBE": 0.97}], "agreement": {"margin": 0.03, "all methods but CCSD(T) on a cluster and RPBE and ωB97M-V on a cluster": {"on_each_member's_sign": {"agree": 3, "disagree": 0}, "on_each_pair's_order": {"agree": 3, "disagree": 0}}, "all methods": {"on_each_member's_sign": {"agree": 3, "disagree": 0}, "on_each_pair's_order": {"agree": 3, "disagree": 0}}, "HSE06-D3(BJ) against r²SCAN+rVV10": {"on_each_member's_sign": {"agree": 3, "disagree": 0}, "on_each_pair's_order": {"agree": 3, "disagree": 0}, "mean_difference": 0.13, "mean_absolute_difference_as_percent_of_the_mean_size": 14.6, "mean_absolute_difference_in_changes_between_members_as_percent_of_their_mean_size": 20.7}, "rev-vdW-DF2 against r²SCAN+rVV10": {"on_each_member's_sign": {"agree": 3, "disagree": 0}, "on_each_pair's_order": {"agree": 3, "disagree": 0}, "mean_difference": -0.02, "mean_absolute_difference_as_percent_of_the_mean_size": 3.0, "mean_absolute_difference_in_changes_between_members_as_percent_of_their_mean_size": 20.7}, "RPBE against r²SCAN+rVV10": {"on_each_member's_sign": {"agree": 3, "disagree": 0}, "on_each_pair's_order": {"agree": 3, "disagree": 0}, "mean_difference": 0.13, "mean_absolute_difference_as_percent_of_the_mean_size": 14.6, "mean_absolute_difference_in_changes_between_members_as_percent_of_their_mean_size": 89.7}, "CCSD(T) on a cluster against r²SCAN+rVV10": {"on_each_member's_sign": {"agree": 2, "disagree": 0}, "on_each_pair's_order": {"agree": 1, "disagree": 0}, "mean_difference": 0.335, "mean_absolute_difference_as_percent_of_the_mean_size": 37.0, "mean_absolute_difference_in_changes_between_members_as_percent_of_their_mean_size": 24.1}, "ωB97M-V on a cluster against r²SCAN+rVV10": {"on_each_member's_sign": {"agree": 2, "disagree": 0}, "on_each_pair's_order": {"agree": 1, "disagree": 0}, "mean_difference": 0.275, "mean_absolute_difference_as_percent_of_the_mean_size": 30.4, "mean_absolute_difference_in_changes_between_members_as_percent_of_their_mean_size": 17.2}}}, {"quantity": "the saddle's energy from the gas, in eV", "methods_and_checks": [{"for": ["Al", "Ga"], "about": "Plane-wave PAW DFT on slabs in VASP 6.6.1, with no zero-point terms. A learned potential proposed the structures, r²SCAN+rVV10 converged them, and any other method is a single point on those. This sort of step missed our check against measurements. Against 4 measured apparent activation energies, of silanes with silica's OH and of water with Al–CH₃, with zero-point terms added, r²SCAN+rVV10 was off by 0.27 eV on average (31% of their mean size), and too low in 2. On the same structures the error was 0.26 eV (30%) in HSE06-D3(BJ), 0.28 eV (33%) in rev-vdW-DF2, 0.48 eV (56%) in RPBE. Of 5 differences over 0.3 eV between those cases, r²SCAN+rVV10 had the right sign in 3, and was off by 0.45 eV (55%) on average. One reference was measured in supercritical CO₂, and one is our slope through two measured rates. No barrier of a metal precursor, or on a nitride, was checked. As a rough test of energies, one molecule's ligand exchanges in r²SCAN+rVV10 released this share of a whole cycle's measured heat, which includes the film's condensation: 72% for Al₂O₃. These checks, and any counts of repeated searches, are from calculations in our DFT code, another code. On our DFT code's structures for 81 cases, VASP's barriers and energies differed from that code's by a mean 0.016 eV in r²SCAN+rVV10 (1.4% of their mean size), by 0.009 eV or less in HSE06-D3(BJ) and RPBE (under 1%), and by 0.031 eV in rev-vdW-DF2 (3%). In the 38 quickest of 64 cases that were repeated whole, r²SCAN+rVV10's values differed by a median 0.013 eV (1%). But three of those searches ended with another path or site, and had values up to fourfold, or 1.5 eV, apart. RPBE has no dispersion term, so can put a state that dispersion binds, as it does a large adsorbed molecule, far too high. The methods' agreement is therefore also counted without it. A value “on a cluster” is a hybrid's on the slab, corrected to the named method on a cluster that is cut from it, and so isn't independent of that hybrid's."}, {"for": ["In"], "about": "Plane-wave PAW DFT on slabs in VASP 6.6.1, with no zero-point terms. A learned potential proposed the structures, r²SCAN+rVV10 converged them, and any other method is a single point on those. This sort of step missed our check against measurements. Against 4 measured apparent activation energies, of silanes with silica's OH and of water with Al–CH₃, with zero-point terms added, r²SCAN+rVV10 was off by 0.27 eV on average (31% of their mean size), and too low in 2. On the same structures the error was 0.26 eV (30%) in HSE06-D3(BJ), 0.28 eV (33%) in rev-vdW-DF2, 0.48 eV (56%) in RPBE. Of 5 differences over 0.3 eV between those cases, r²SCAN+rVV10 had the right sign in 3, and was off by 0.45 eV (55%) on average. One reference was measured in supercritical CO₂, and one is our slope through two measured rates. No barrier of a metal precursor, or on a nitride, was checked. As a rough test of energies, one molecule's ligand exchanges in r²SCAN+rVV10 released this share of a whole cycle's measured heat, which includes the film's condensation: 72% for Al₂O₃. These checks, and any counts of repeated searches, are from calculations in our DFT code, another code. On our DFT code's structures for 81 cases, VASP's barriers and energies differed from that code's by a mean 0.016 eV in r²SCAN+rVV10 (1.4% of their mean size), by 0.009 eV or less in HSE06-D3(BJ) and RPBE (under 1%), and by 0.031 eV in rev-vdW-DF2 (3%). In the 38 quickest of 64 cases that were repeated whole, r²SCAN+rVV10's values differed by a median 0.013 eV (1%). But three of those searches ended with another path or site, and had values up to fourfold, or 1.5 eV, apart. RPBE has no dispersion term, so can put a state that dispersion binds, as it does a large adsorbed molecule, far too high. The methods' agreement is therefore also counted without it."}], "members": [{"member": "Al", "note": "Its own record lists a doubt.", "r²SCAN+rVV10": -0.14, "CCSD(T) on a cluster": 0.28, "HSE06-D3(BJ)": 0.07, "rev-vdW-DF2": -0.1, "RPBE": 0.44, "ωB97M-V on a cluster": 0.25}, {"member": "Ga", "note": "Its own record lists a doubt.", "r²SCAN+rVV10": 0.19, "CCSD(T) on a cluster": 0.62, "HSE06-D3(BJ)": 0.41, "rev-vdW-DF2": 0.26, "RPBE": 0.87, "ωB97M-V on a cluster": 0.57}, {"member": "In", "r²SCAN+rVV10": -0.08, "HSE06-D3(BJ)": 0.17, "rev-vdW-DF2": 0.04, "RPBE": 0.63}], "agreement": {"margin": 0.03, "all methods but CCSD(T) on a cluster and RPBE and ωB97M-V on a cluster": {"on_each_member's_sign": {"agree": 1, "disagree": 2}, "on_each_pair's_order": {"agree": 3, "disagree": 0}}, "all methods": {"on_each_member's_sign": {"agree": 1, "disagree": 2}, "on_each_pair's_order": {"agree": 3, "disagree": 0}}, "HSE06-D3(BJ) against r²SCAN+rVV10": {"on_each_member's_sign": {"agree": 1, "disagree": 2}, "on_each_pair's_order": {"agree": 3, "disagree": 0}, "mean_difference": 0.227, "mean_absolute_difference_as_percent_of_the_mean_size": 165.9, "mean_absolute_difference_in_changes_between_members_as_percent_of_their_mean_size": 12.1}, "rev-vdW-DF2 against r²SCAN+rVV10": {"on_each_member's_sign": {"agree": 2, "disagree": 1}, "on_each_pair's_order": {"agree": 3, "disagree": 0}, "mean_difference": 0.0767, "mean_absolute_difference_as_percent_of_the_mean_size": 56.1, "mean_absolute_difference_in_changes_between_members_as_percent_of_their_mean_size": 24.2}, "RPBE against r²SCAN+rVV10": {"on_each_member's_sign": {"agree": 1, "disagree": 2}, "on_each_pair's_order": {"agree": 3, "disagree": 0}, "mean_difference": 0.657, "mean_absolute_difference_as_percent_of_the_mean_size": 480.5, "mean_absolute_difference_in_changes_between_members_as_percent_of_their_mean_size": 39.4}, "CCSD(T) on a cluster against r²SCAN+rVV10": {"on_each_member's_sign": {"agree": 1, "disagree": 1}, "on_each_pair's_order": {"agree": 1, "disagree": 0}, "mean_difference": 0.425, "mean_absolute_difference_as_percent_of_the_mean_size": 257.6, "mean_absolute_difference_in_changes_between_members_as_percent_of_their_mean_size": 3.0}, "ωB97M-V on a cluster against r²SCAN+rVV10": {"on_each_member's_sign": {"agree": 1, "disagree": 1}, "on_each_pair's_order": {"agree": 1, "disagree": 0}, "mean_difference": 0.385, "mean_absolute_difference_as_percent_of_the_mean_size": 233.3, "mean_absolute_difference_in_changes_between_members_as_percent_of_their_mean_size": 3.0}}}, {"quantity": "the adsorption energy, in eV", "methods_and_checks": [{"for": ["Al", "Ga"], "about": "Plane-wave PAW DFT on slabs in VASP 6.6.1, with no zero-point terms. A learned potential proposed the structures, r²SCAN+rVV10 converged them, and any other method is a single point on those. This sort of step missed our check against measurements. Against 4 measured apparent activation energies, of silanes with silica's OH and of water with Al–CH₃, with zero-point terms added, r²SCAN+rVV10 was off by 0.27 eV on average (31% of their mean size), and too low in 2. On the same structures the error was 0.26 eV (30%) in HSE06-D3(BJ), 0.28 eV (33%) in rev-vdW-DF2, 0.48 eV (56%) in RPBE. Of 5 differences over 0.3 eV between those cases, r²SCAN+rVV10 had the right sign in 3, and was off by 0.45 eV (55%) on average. One reference was measured in supercritical CO₂, and one is our slope through two measured rates. No barrier of a metal precursor, or on a nitride, was checked. As a rough test of energies, one molecule's ligand exchanges in r²SCAN+rVV10 released this share of a whole cycle's measured heat, which includes the film's condensation: 72% for Al₂O₃. These checks, and any counts of repeated searches, are from calculations in our DFT code, another code. On our DFT code's structures for 81 cases, VASP's barriers and energies differed from that code's by a mean 0.016 eV in r²SCAN+rVV10 (1.4% of their mean size), by 0.009 eV or less in HSE06-D3(BJ) and RPBE (under 1%), and by 0.031 eV in rev-vdW-DF2 (3%). In the 38 quickest of 64 cases that were repeated whole, r²SCAN+rVV10's values differed by a median 0.013 eV (1%). But three of those searches ended with another path or site, and had values up to fourfold, or 1.5 eV, apart. RPBE has no dispersion term, so can put a state that dispersion binds, as it does a large adsorbed molecule, far too high. The methods' agreement is therefore also counted without it. A value “on a cluster” is a hybrid's on the slab, corrected to the named method on a cluster that is cut from it, and so isn't independent of that hybrid's."}, {"for": ["In"], "about": "Plane-wave PAW DFT on slabs in VASP 6.6.1, with no zero-point terms. A learned potential proposed the structures, r²SCAN+rVV10 converged them, and any other method is a single point on those. This sort of step missed our check against measurements. Against 4 measured apparent activation energies, of silanes with silica's OH and of water with Al–CH₃, with zero-point terms added, r²SCAN+rVV10 was off by 0.27 eV on average (31% of their mean size), and too low in 2. On the same structures the error was 0.26 eV (30%) in HSE06-D3(BJ), 0.28 eV (33%) in rev-vdW-DF2, 0.48 eV (56%) in RPBE. Of 5 differences over 0.3 eV between those cases, r²SCAN+rVV10 had the right sign in 3, and was off by 0.45 eV (55%) on average. One reference was measured in supercritical CO₂, and one is our slope through two measured rates. No barrier of a metal precursor, or on a nitride, was checked. As a rough test of energies, one molecule's ligand exchanges in r²SCAN+rVV10 released this share of a whole cycle's measured heat, which includes the film's condensation: 72% for Al₂O₃. These checks, and any counts of repeated searches, are from calculations in our DFT code, another code. On our DFT code's structures for 81 cases, VASP's barriers and energies differed from that code's by a mean 0.016 eV in r²SCAN+rVV10 (1.4% of their mean size), by 0.009 eV or less in HSE06-D3(BJ) and RPBE (under 1%), and by 0.031 eV in rev-vdW-DF2 (3%). In the 38 quickest of 64 cases that were repeated whole, r²SCAN+rVV10's values differed by a median 0.013 eV (1%). But three of those searches ended with another path or site, and had values up to fourfold, or 1.5 eV, apart. RPBE has no dispersion term, so can put a state that dispersion binds, as it does a large adsorbed molecule, far too high. The methods' agreement is therefore also counted without it."}], "members": [{"member": "Al", "note": "Its own record lists a doubt.", "r²SCAN+rVV10": -0.9, "CCSD(T) on a cluster": -0.78, "HSE06-D3(BJ)": -0.79, "rev-vdW-DF2": -0.82, "RPBE": -0.33, "ωB97M-V on a cluster": -0.77}, {"member": "Ga", "note": "Its own record lists a doubt. In its adsorbed state a bond of the surface's own has already changed.", "r²SCAN+rVV10": -0.87, "CCSD(T) on a cluster": -0.8, "HSE06-D3(BJ)": -0.81, "rev-vdW-DF2": -0.8, "RPBE": -0.44, "ωB97M-V on a cluster": -0.78}, {"member": "In", "r²SCAN+rVV10": -0.94, "HSE06-D3(BJ)": -0.81, "rev-vdW-DF2": -0.79, "RPBE": -0.34}], "agreement": {"margin": 0.03, "all methods but CCSD(T) on a cluster and RPBE and ωB97M-V on a cluster": {"on_each_member's_sign": {"agree": 3, "disagree": 0}, "on_each_pair's_order": {"agree": 0, "disagree": 0, "too_close_to_tell": 3}}, "all methods": {"on_each_member's_sign": {"agree": 3, "disagree": 0}, "on_each_pair's_order": {"agree": 0, "disagree": 1, "too_close_to_tell": 2}}, "HSE06-D3(BJ) against r²SCAN+rVV10": {"on_each_member's_sign": {"agree": 3, "disagree": 0}, "on_each_pair's_order": {"agree": 0, "disagree": 0, "too_close_to_tell": 3}, "mean_difference": 0.1, "mean_absolute_difference_as_percent_of_the_mean_size": 11.1, "mean_absolute_difference_in_changes_between_members_as_percent_of_their_mean_size": 100.0}, "rev-vdW-DF2 against r²SCAN+rVV10": {"on_each_member's_sign": {"agree": 3, "disagree": 0}, "on_each_pair's_order": {"agree": 0, "disagree": 0, "too_close_to_tell": 3}, "mean_difference": 0.1, "mean_absolute_difference_as_percent_of_the_mean_size": 11.1, "mean_absolute_difference_in_changes_between_members_as_percent_of_their_mean_size": 114.3}, "RPBE against r²SCAN+rVV10": {"on_each_member's_sign": {"agree": 3, "disagree": 0}, "on_each_pair's_order": {"agree": 0, "disagree": 1, "too_close_to_tell": 2}, "mean_difference": 0.533, "mean_absolute_difference_as_percent_of_the_mean_size": 59.0, "mean_absolute_difference_in_changes_between_members_as_percent_of_their_mean_size": 242.9}, "CCSD(T) on a cluster against r²SCAN+rVV10": {"on_each_member's_sign": {"agree": 2, "disagree": 0}, "on_each_pair's_order": {"agree": 0, "disagree": 0, "too_close_to_tell": 1}, "mean_difference": 0.095, "mean_absolute_difference_as_percent_of_the_mean_size": 10.7, "mean_absolute_difference_in_changes_between_members_as_percent_of_their_mean_size": 166.7}, "ωB97M-V on a cluster against r²SCAN+rVV10": {"on_each_member's_sign": {"agree": 2, "disagree": 0}, "on_each_pair's_order": {"agree": 0, "disagree": 0, "too_close_to_tell": 1}, "mean_difference": 0.11, "mean_absolute_difference_as_percent_of_the_mean_size": 12.4, "mean_absolute_difference_in_changes_between_members_as_percent_of_their_mean_size": 133.3}}}, {"quantity": "the reaction energy, in eV", "methods_and_checks": [{"for": ["Al", "Ga"], "about": "Plane-wave PAW DFT on slabs in VASP 6.6.1, with no zero-point terms. A learned potential proposed the structures, r²SCAN+rVV10 converged them, and any other method is a single point on those. This sort of step missed our check against measurements. Against 4 measured apparent activation energies, of silanes with silica's OH and of water with Al–CH₃, with zero-point terms added, r²SCAN+rVV10 was off by 0.27 eV on average (31% of their mean size), and too low in 2. On the same structures the error was 0.26 eV (30%) in HSE06-D3(BJ), 0.28 eV (33%) in rev-vdW-DF2, 0.48 eV (56%) in RPBE. Of 5 differences over 0.3 eV between those cases, r²SCAN+rVV10 had the right sign in 3, and was off by 0.45 eV (55%) on average. One reference was measured in supercritical CO₂, and one is our slope through two measured rates. No barrier of a metal precursor, or on a nitride, was checked. As a rough test of energies, one molecule's ligand exchanges in r²SCAN+rVV10 released this share of a whole cycle's measured heat, which includes the film's condensation: 72% for Al₂O₃. These checks, and any counts of repeated searches, are from calculations in our DFT code, another code. On our DFT code's structures for 81 cases, VASP's barriers and energies differed from that code's by a mean 0.016 eV in r²SCAN+rVV10 (1.4% of their mean size), by 0.009 eV or less in HSE06-D3(BJ) and RPBE (under 1%), and by 0.031 eV in rev-vdW-DF2 (3%). In the 38 quickest of 64 cases that were repeated whole, r²SCAN+rVV10's values differed by a median 0.013 eV (1%). But three of those searches ended with another path or site, and had values up to fourfold, or 1.5 eV, apart. RPBE has no dispersion term, so can put a state that dispersion binds, as it does a large adsorbed molecule, far too high. The methods' agreement is therefore also counted without it. A value “on a cluster” is a hybrid's on the slab, corrected to the named method on a cluster that is cut from it, and so isn't independent of that hybrid's."}, {"for": ["In"], "about": "Plane-wave PAW DFT on slabs in VASP 6.6.1, with no zero-point terms. A learned potential proposed the structures, r²SCAN+rVV10 converged them, and any other method is a single point on those. This sort of step missed our check against measurements. Against 4 measured apparent activation energies, of silanes with silica's OH and of water with Al–CH₃, with zero-point terms added, r²SCAN+rVV10 was off by 0.27 eV on average (31% of their mean size), and too low in 2. On the same structures the error was 0.26 eV (30%) in HSE06-D3(BJ), 0.28 eV (33%) in rev-vdW-DF2, 0.48 eV (56%) in RPBE. Of 5 differences over 0.3 eV between those cases, r²SCAN+rVV10 had the right sign in 3, and was off by 0.45 eV (55%) on average. One reference was measured in supercritical CO₂, and one is our slope through two measured rates. No barrier of a metal precursor, or on a nitride, was checked. As a rough test of energies, one molecule's ligand exchanges in r²SCAN+rVV10 released this share of a whole cycle's measured heat, which includes the film's condensation: 72% for Al₂O₃. These checks, and any counts of repeated searches, are from calculations in our DFT code, another code. On our DFT code's structures for 81 cases, VASP's barriers and energies differed from that code's by a mean 0.016 eV in r²SCAN+rVV10 (1.4% of their mean size), by 0.009 eV or less in HSE06-D3(BJ) and RPBE (under 1%), and by 0.031 eV in rev-vdW-DF2 (3%). In the 38 quickest of 64 cases that were repeated whole, r²SCAN+rVV10's values differed by a median 0.013 eV (1%). But three of those searches ended with another path or site, and had values up to fourfold, or 1.5 eV, apart. RPBE has no dispersion term, so can put a state that dispersion binds, as it does a large adsorbed molecule, far too high. The methods' agreement is therefore also counted without it."}], "members": [{"member": "Al", "note": "Its own record lists a doubt.", "r²SCAN+rVV10": -1.86, "HSE06-D3(BJ)": -1.68, "rev-vdW-DF2": -1.77, "RPBE": -1.61}, {"member": "Ga", "note": "Its own record lists a doubt.", "r²SCAN+rVV10": -1.16, "HSE06-D3(BJ)": -0.99, "rev-vdW-DF2": -1.05, "RPBE": -0.94}, {"member": "In", "r²SCAN+rVV10": -1.04, "HSE06-D3(BJ)": -0.86, "rev-vdW-DF2": -0.92, "RPBE": -0.86}], "agreement": {"margin": 0.03, "all methods but RPBE": {"on_each_member's_sign": {"agree": 3, "disagree": 0}, "on_each_pair's_order": {"agree": 3, "disagree": 0}}, "all methods": {"on_each_member's_sign": {"agree": 3, "disagree": 0}, "on_each_pair's_order": {"agree": 3, "disagree": 0}}, "HSE06-D3(BJ) against r²SCAN+rVV10": {"on_each_member's_sign": {"agree": 3, "disagree": 0}, "on_each_pair's_order": {"agree": 3, "disagree": 0}, "mean_difference": 0.177, "mean_absolute_difference_as_percent_of_the_mean_size": 13.1, "mean_absolute_difference_in_changes_between_members_as_percent_of_their_mean_size": 1.2}, "rev-vdW-DF2 against r²SCAN+rVV10": {"on_each_member's_sign": {"agree": 3, "disagree": 0}, "on_each_pair's_order": {"agree": 3, "disagree": 0}, "mean_difference": 0.107, "mean_absolute_difference_as_percent_of_the_mean_size": 7.9, "mean_absolute_difference_in_changes_between_members_as_percent_of_their_mean_size": 3.7}, "RPBE against r²SCAN+rVV10": {"on_each_member's_sign": {"agree": 3, "disagree": 0}, "on_each_pair's_order": {"agree": 3, "disagree": 0}, "mean_difference": 0.217, "mean_absolute_difference_as_percent_of_the_mean_size": 16.0, "mean_absolute_difference_in_changes_between_members_as_percent_of_their_mean_size": 8.5}}}]}